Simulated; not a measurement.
{"formula": "Zr6InAl", "space_group": "P4/mmm", "property": "optical response and colour of a metal", "method": {"name": "r²SCAN", "program": "dft", "known_error": "In our tests on 21 metals, its reflectance near 633 nm missed the measured one by 4 percentage points in the median, but by 19 to 28 in copper, TiN and AuAl₂, and in an earlier test by 38 in VN."}, "notes": ["The spectrum is that of independent particles, without local fields or spin–orbit coupling. The free electrons' damping isn't calculated, but taken as 0.1 eV. The transitions between bands are smeared by 0.1 eV, and their lifetimes, which would smooth peaks and dips, are left out.", "A reflectance is a flat surface's at normal incidence, and the colour is that of its mirror reflection in daylight. They and ε are means over polarisations. The film is free-standing and has that mean ε, and the sunlight is AM1.5G. The sphere is far smaller than the wavelength, and a value for a range is a mean over photon energy. The dip is the lowest clear local minimum from 390 to 750 nm, and its place is only rough.", "The lowest plasmon is taken as the first energy at which ε₁ rises through zero with an ε₂ under 2, or under 5 if that zero is sharp. The strongest peak of energy loss can lie far higher. Over 8 eV ε₁ often grazes zero, so the plasmon can be many eV wide, and another zero could have counted. Its energy hasn't been tested against measurement."], "values": {"unscreened_plasma_energy_of_free_electrons_eV": 3.38, "least_unscreened_plasma_energy_over_polarisations_eV": 3.29, "polarisation_of_plasmon_and_onset": "none, as they are those of the mean ε", "lowest_plasmon_eV": 15.85, "interband_onset_eV": null, "reflectance_percent": {"450 nm": 55, "550 nm": 57, "633 nm": 54, "650 nm": 54}, "permittivity_at_633_nm": {"ε1": 0.67, "ε2": 21}, "dip_in_reflectance": {"wavelength_nm": 640, "reflectance_percent": 54}, "interband_ε2": {"0.5 eV": 70, "0.75 eV": 64, "1 eV": 51, "1.25 eV": 37, "1.5 eV": 30, "2 eV": 22, "3 eV": 15, "5 eV": 5.1}, "colour_CIELAB": {"L*": 80, "a*": -2, "b*": 1, "C*": 2}, "sunlight_absorbed_by_an_opaque_piece_percent": 38, "daylight_through_a_10_nm_film_percent": 20, "width_of_hyperbolic_range_eV": 0.0, "absorption_of_a_small_sphere_in_water_um2_per_um3": {"400 to 700 nm": 14, "700 to 1350 nm": 4.4}, "mean_interband_ε2_from_800_to_2500_nm": 50}, "structure": {"cell": {"a": 4.421, "c": 8.847}, "sites": [["Zr", "1a", 0, 0, 0], ["Zr", "1b", 0, 0, 0.5], ["Zr", "4i", 0, 0.5, 0.2565], ["In", "1c", 0.5, 0.5, 0], ["Al", "1d", 0.5, 0.5, 0.5]], "relaxed_in": "r²SCAN", "starting_structure": "a calculated one from the Alexandria database"}, "ground_state": {"method": "r²SCAN", "program": "dft", "energy_above_hull_meV_per_atom": 0, "magnetic_order": "none"}, "notes_on_the_results": {"notes": ["The free electrons' plasma energy is 3.38 eV (3.4 across c and 3.3 along c). The mean ε₁ first rises through zero at 0.62 eV, but with an ε₂ of 71 that is too damped to count as a plasmon. The lowest zero that is sharp, or has little loss, is the plasmon at 15.85 eV.", "Up to 8 eV, the mean ε₂ of the transitions between bands has local peaks of 7.0 at 5.4 eV and 9.3 at 6.8 eV. It is already over 1 at 0.3 eV, the lowest energy that is looked at, so no onset is given. A clear window, in which it stays under 1 just above the plasmon, is looked for only where the plasmon lies under 5 eV.", "Between 0.5 and 5 eV, a small sphere of it in water absorbs with its most prominent peak at 4.94 eV, where its cross-section for each volume is 100 μm² per μm³ and ε is −2.8 + 5.1i. The sphere's plasmon needs ε₁ near −3.5 and a small ε₂.", "From 0.61 eV to 0.80 eV, ε₁ is negative for one polarisation and positive for another, and that is the widest of several such stretches. But to count as hyperbolic it has to be larger in size than ε₂ in both, and no such range is 0.05 eV wide. Within that stretch it comes nearest at 0.73 eV, where ε is 3.2 + 68i across c and −3.1 + 67i along c."]}, "run_times": {"this_property": ["r²SCAN single point with independent-particle optics (8 atoms, 384 k-points, 192-point k-mesh for the optics, 125 bands, k·p interpolation between the k-points): 48 s on 4 vCPUs (AMD EPYC)."]}}